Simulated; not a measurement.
{"formula": "La3Rh2PtSn3", "space_group": "P-62m", "property": "optical response and colour of a metal", "method": {"name": "r²SCAN", "program": "dft", "known_error": "In our tests on 21 metals, its reflectance near 633 nm missed the measured one by 4 percentage points in the median, but by 19 to 28 in copper, TiN and AuAl₂, and in an earlier test by 38 in VN."}, "notes": ["The spectrum is that of independent particles, without local fields or spin–orbit coupling. The free electrons' damping isn't calculated, but taken as 0.1 eV. The transitions between bands are smeared by 0.1 eV, and their lifetimes, which would smooth peaks and dips, are left out.", "A reflectance is a flat surface's at normal incidence, and the colour is that of its mirror reflection in daylight. They and ε are means over polarisations. The film is free-standing and has that mean ε, and the sunlight is AM1.5G. The sphere is far smaller than the wavelength, and a value for a range is a mean over photon energy.", "r²SCAN misplaces the f levels of La, so the transitions from or to them are unreliable.", "The lowest plasmon is taken as the first energy at which ε₁ rises through zero with an ε₂ under 2, or under 5 if that zero is sharp. The strongest peak of energy loss can lie far higher. Over 8 eV ε₁ often grazes zero, so the plasmon can be many eV wide, and another zero could have counted. Its energy hasn't been tested against measurement."], "structure": {"cell": {"a": 7.579, "c": 4.211}, "sites": [["La", "3f", 0.4171, 0, 0], ["Rh", "2d", "1/3", "2/3", 0.5], ["Pt", "1a", 0, 0, 0], ["Sn", "3g", 0.7501, 0, 0.5]], "relaxed_in": "r²SCAN", "starting_structure": "a calculated one from the Open Quantum Materials Database"}, "values": {"unscreened_plasma_energy_of_free_electrons_eV": 2.88, "least_unscreened_plasma_energy_over_polarisations_eV": 2.44, "polarisation_of_plasmon_and_onset": "along c", "lowest_plasmon_eV": 13.4, "interband_onset_eV": null, "reflectance_percent": {"450 nm": 52, "550 nm": 51, "633 nm": 52, "650 nm": 53}, "permittivity_at_633_nm": {"ε1": 6.3, "ε2": 22}, "interband_ε2": {"0.5 eV": 26, "0.75 eV": 10, "1 eV": 12, "1.25 eV": 20, "1.5 eV": 25, "2 eV": 21, "3 eV": 16, "5 eV": 10}, "colour_CIELAB": {"L*": 77, "a*": 1, "b*": 0, "C*": 1}, "sunlight_absorbed_by_an_opaque_piece_percent": 49, "daylight_through_a_10_nm_film_percent": 21, "width_of_hyperbolic_range_eV": 0.0, "absorption_of_a_small_sphere_in_water_um2_per_um3": {"400 to 700 nm": 12, "700 to 1350 nm": 3.5}, "mean_interband_ε2_from_800_to_2500_nm": 16}, "ground_state": {"method": "r²SCAN", "program": "dft", "energy_above_hull_meV_per_atom": 37, "magnetic_order": "none"}, "notes_on_the_results": {"notes": ["The free electrons' plasma energy is 2.88 eV (2.4 across c and 3.6 along c). The plasmon is given for light polarised along c, where the crystal conducts best. That polarisation's ε₁ first rises through zero at 0.70 eV, but with an ε₂ of 7.8 that is too damped to count as a plasmon. The lowest zero that is sharp, or has little loss, is the plasmon at 13.40 eV.", "Up to 8 eV, the mean ε₂ of the transitions between bands has a local peak of 26 at 1.7 eV. For light polarised along c, the ε₂ of the transitions between bands is already over 1 at 0.3 eV, the lowest energy that is looked at, so no onset is given. A clear window, in which it stays under 1 just above the plasmon, is looked for only where the plasmon lies under 5 eV.", "At 633 nm, depending on the polarisation, it reflects 54% across c and 49% along c, a contrast of 6 points by the unrounded values.", "The absorption of a small sphere of it in water has no strong, clear peak between 0.5 and 5 eV, but rises to 52 μm² per μm³ by 5 eV. The sphere's plasmon needs ε₁ near −3.5 and a small ε₂.", "From 3.73 eV to 4.35 eV, ε₁ is negative for one polarisation and positive for another, and that is the widest of several such stretches. But to count as hyperbolic it has to be larger in size than ε₂ in both, and no such range is 0.05 eV wide. Within that stretch it comes nearest at 4.18 eV, where ε is −1.3 + 13i across c and 1.4 + 13i along c."]}, "run_times": {"this_property": ["r²SCAN single point with independent-particle optics (9 atoms, 360 k-points, 175 bands, k·p interpolation between the k-points): 2.8 min on 4 vCPUs (AMD EPYC)."]}}